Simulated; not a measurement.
{"material": "amorphous Si₆₃C₂₃H₁₄ at 2.222 g/cm³", "family": "covalent amorphous films", "design": {"base": "Si", "second": "H", "second_percent": 14, "third": "C", "third_percent": 23, "fourth": null, "fourth_percent": 0, "packing": 94}, "nominal_atomic_percent": {"C": 23.0, "H": 14.0, "Si": 63.0}, "method": "One cell of this glass, which learned potentials quenched from the melt and DFT then relaxed. One cell's values scatter about the glass's. Springs hindered gas molecules from forming while it was hot, and where there is Si they also hinder any O from bonding to C or H. The density is an input. So fast a quench leaves far more dangling bonds than a real film has, and the composition may really crystallise or unmix. VASP then calculated the cells in r²SCAN+rVV10 at one k-point, without spin. A cell counts as relaxed if no force is over 0.15 eV/Å. A learned potential proposes how the ions follow a strain or a field, and directions in which it slides are pinned. That can leave one cell's modulus a fifth too high. The moduli are Voigt's averages, an upper bound. Neighbours are counted within 0.4 Å of the sum of their covalent radii but not across four-membered rings, and their means are over the atoms other than hydrogen. The mean bond length averages each kind of bond's median, and leaves out bonds to hydrogen. The formation energy is from the elements' crystals and molecules, whose runs had their own cutoff and k-meshes, with no correction. The electrons' responses are plain r²SCAN's. The spectrum is of independent electrons on a finer mesh, with the empty bands raised by HSE06's shift. The index is at 633 nm, from ε∞ in a finite field, with that spectrum's dispersion. A defect's absorption can pull a cell's index below √ε∞.", "check_against_measurements": {"summary": "Against measurements on deposited films, at their measured densities, this method's mean error, and its root-mean-square error in a change, were: Young's modulus 15% high and 31% (9 cases, and 4 with no value); index 31% high and 76% (10 cases, and 7 with no value); dielectric constant κ 4% low and 23% (13 cases, and 1 with no value). Over amorphous materials of all sorts, they were 1% high and 2% for 50 bond lengths, and 1% high and 13% for 53 coordination numbers. The index did no better than predicting no change. No formation energy or thermal conductivity was compared.", "properties": {"Young's modulus": {"bar": "missed, with an error in a change of 31%, against a bar of 22% and 143% for predicting no change", "least_change_taken_as_resolved": "37%"}, "dielectric constant κ": {"bar": "missed, with an error in a change of 23%, against a bar of 15% and 40% for predicting no change", "least_change_taken_as_resolved": "27%"}, "mean bond length": {"bar": "missed, with an error in a change of 2.7% among films, against a bar of 2% and 22% for predicting no change", "least_change_taken_as_resolved": "4%"}, "mean coordination number": {"bar": "missed, with an error in a change of 13% (15% among films), against a bar of 10% and 69% for predicting no change", "least_change_taken_as_resolved": "17%"}}, "failed": {"refractive index": "an error in a change of 76%, against a bar of 3.5% and 18% for predicting no change"}}, "atoms_in_the_cell": {"C": 26, "H": 16, "Si": 71}, "density_g_per_cm3": 2.222, "youngs_modulus_gpa": 135.151, "mean_coordination": 3.959, "mean_bond_length_angstrom": 2.131, "formation_energy_ev_per_atom": 0.234, "pressure_gpa": -4.838, "static_dielectric_constant": 12.237, "refractive_index": 3.472, "bulk_modulus_gpa": 69.935, "shear_modulus_gpa": 57.369, "electronic_dielectric_constant": 9.918, "hse06_gap_between_levels_at_gamma_ev": 1.06, "failures": [], "structure_from_the_learned_potential": {"cubic_cell_side_angstrom": 12.018, "positions_angstrom": {"C": [[7.976, 1.374, 8.675], [0.161, 3.494, 10.77], [1.886, 4.707, 3.808], [4.247, 3.509, 8.117], [5.134, 4.028, 1.252], [7.428, 11.671, 11.184], [3.163, 2.831, 11.13], [6.372, 2.595, 11.081], [10.911, 4.707, 8.084], [11.918, 3.225, 1.639], [10.651, 9.696, 8.06], [3.773, 7.598, 7.818], [11.23, 1.414, 8.509], [0.596, 7.429, 8.545], [5.314, 3.663, 3.911], [2.53, 2.664, 5.4], [2.091, 5.208, 0.724], [1.598, 2.889, 8.412], [11.828, 6.573, 10.952], [7.524, 1.641, 1.925], [9.274, 2.239, 11.075], [2.525, 5.438, 9.819], [2.881, 2.466, 2.108], [1.881, 5.314, 6.83], [9.346, 7.178, 9.102], [7.663, 4.455, 8.794]], "H": [[11.764, 9.261, 10.429], [5.8, 11.988, 3.314], [4.533, 2.449, 8.021], [10.029, 8.358, 4.414], [11.588, 8.025, 6.109], [3.95, 0.34, 4.945], [1.622, 7.986, 2.677], [5.207, 9.847, 4.075], [10.59, 4.971, 3.519], [3.785, 11.826, 2.034], [11.104, 10.471, 8.688], [3.999, 5.491, 5.246], [12.008, 5.94, 2.374], [11.446, 5.987, 5.681], [10.022, 4.603, 0.178], [10.395, 6.452, 1.345]], "Si": [[5.834, 2.564, 2.33], [11.251, 2.352, 3.168], [0.279, 0.241, 3.0], [9.154, 8.986, 9.02], [6.961, 9.85, 8.181], [1.128, 1.111, 8.924], [10.33, 9.821, 4.323], [10.003, 10.576, 6.563], [9.707, 0.973, 9.642], [0.045, 8.695, 7.343], [8.366, 11.124, 4.177], [2.78, 11.798, 7.854], [4.447, 11.992, 9.586], [5.386, 6.649, 8.696], [4.307, 10.035, 10.884], [6.391, 3.836, 5.583], [6.284, 10.574, 0.279], [11.393, 10.265, 2.299], [9.139, 1.128, 5.179], [5.809, 4.525, 7.766], [6.96, 11.831, 2.399], [0.042, 4.933, 6.531], [1.86, 9.96, 6.537], [7.719, 1.506, 11.997], [1.221, 1.839, 1.523], [6.86, 11.943, 9.305], [5.098, 8.391, 4.389], [1.416, 2.015, 11.158], [4.624, 1.665, 11.209], [4.231, 5.874, 10.603], [0.698, 8.11, 10.281], [5.683, 5.149, 2.639], [11.83, 3.26, 8.903], [3.245, 6.742, 0.567], [11.017, 6.407, 9.143], [4.725, 7.291, 2.304], [8.095, 5.475, 5.465], [9.043, 4.361, 7.444], [11.038, 0.686, 6.638], [3.284, 3.36, 3.808], [0.781, 3.402, 4.828], [7.855, 6.229, 9.517], [7.974, 5.865, 2.017], [1.1, 5.194, 11.103], [3.319, 3.746, 0.775], [2.412, 8.783, 11.754], [5.851, 4.358, 11.621], [4.82, 8.903, 8.815], [7.786, 9.832, 6.016], [2.816, 0.872, 5.759], [7.414, 7.817, 4.795], [7.3, 6.207, 11.808], [7.763, 2.867, 9.824], [9.097, 10.743, 10.847], [0.943, 4.85, 2.169], [9.141, 4.634, 3.555], [6.453, 8.218, 0.92], [2.558, 5.929, 5.193], [3.359, 8.123, 5.996], [8.041, 2.209, 6.889], [2.977, 3.67, 9.49], [2.213, 6.487, 8.277], [8.17, 8.157, 2.483], [2.636, 3.588, 7.014], [0.878, 11.771, 5.281], [0.887, 8.662, 1.556], [9.735, 9.368, 0.839], [10.759, 3.343, 11.982], [4.161, 1.171, 1.57], [11.118, 7.404, 0.472], [8.888, 2.343, 3.179]]}}, "structure_relaxed_by_dft": {"cubic_cell_side_angstrom": 12.018, "positions_angstrom": {"C": [[7.99, 1.361, 8.688], [0.175, 3.487, 10.765], [1.865, 4.707, 3.802], [4.259, 3.491, 8.12], [5.131, 4.037, 1.246], [7.406, 11.686, 11.206], [3.149, 2.816, 11.137], [6.366, 2.599, 11.083], [10.918, 4.697, 8.067], [11.911, 3.236, 1.631], [10.657, 9.693, 8.082], [3.783, 7.623, 7.832], [11.23, 1.404, 8.513], [0.6, 7.408, 8.549], [5.326, 3.683, 3.893], [2.542, 2.665, 5.387], [2.088, 5.216, 0.72], [1.606, 2.87, 8.402], [11.823, 6.555, 10.953], [7.518, 1.661, 1.961], [9.28, 2.255, 11.085], [2.529, 5.43, 9.824], [2.883, 2.474, 2.108], [1.903, 5.304, 6.838], [9.352, 7.171, 9.124], [7.663, 4.445, 8.785]], "H": [[11.746, 9.243, 10.419], [5.776, 11.974, 3.366], [4.509, 2.414, 8.035], [10.081, 8.35, 4.364], [11.557, 8.004, 6.13], [3.993, 0.343, 4.964], [1.652, 7.983, 2.657], [5.2, 9.875, 4.062], [10.616, 4.915, 3.528], [3.724, 11.817, 1.97], [11.122, 10.481, 8.691], [4.009, 5.523, 5.217], [12.008, 5.977, 2.363], [11.482, 5.996, 5.67], [10.036, 4.642, 0.133], [10.372, 6.438, 1.363]], "Si": [[5.815, 2.579, 2.315], [11.241, 2.353, 3.162], [0.28, 0.256, 3.0], [9.175, 8.998, 9.079], [6.977, 9.853, 8.196], [1.129, 1.099, 8.935], [10.368, 9.82, 4.315], [10.054, 10.558, 6.551], [9.717, 0.966, 9.669], [0.042, 8.677, 7.354], [8.372, 11.083, 4.155], [2.762, 11.803, 7.843], [4.436, 11.99, 9.573], [5.354, 6.617, 8.66], [4.287, 10.066, 10.931], [6.415, 3.834, 5.563], [6.277, 10.585, 0.309], [11.41, 10.281, 2.281], [9.116, 1.1, 5.199], [5.827, 4.49, 7.756], [6.937, 11.848, 2.437], [0.06, 4.932, 6.523], [1.828, 9.957, 6.523], [7.713, 1.536, 12.015], [1.22, 1.84, 1.519], [6.844, 11.943, 9.32], [5.073, 8.417, 4.376], [1.408, 1.999, 11.155], [4.613, 1.655, 11.209], [4.249, 5.858, 10.589], [0.687, 8.098, 10.283], [5.681, 5.18, 2.622], [11.839, 3.251, 8.899], [3.255, 6.747, 0.544], [11.031, 6.384, 9.133], [4.696, 7.301, 2.308], [8.116, 5.485, 5.447], [9.056, 4.347, 7.417], [11.033, 0.692, 6.625], [3.283, 3.375, 3.801], [0.782, 3.4, 4.825], [7.87, 6.212, 9.514], [7.982, 5.888, 2.015], [1.107, 5.181, 11.097], [3.311, 3.754, 0.781], [2.394, 8.787, 11.742], [5.833, 4.365, 11.606], [4.831, 8.92, 8.856], [7.816, 9.83, 6.025], [2.824, 0.866, 5.743], [7.404, 7.829, 4.803], [7.263, 6.242, 11.8], [7.768, 2.868, 9.835], [9.08, 10.757, 10.86], [0.924, 4.865, 2.156], [9.151, 4.644, 3.536], [6.444, 8.237, 0.959], [2.554, 5.94, 5.193], [3.35, 8.137, 5.99], [8.044, 2.197, 6.907], [2.977, 3.658, 9.493], [2.214, 6.471, 8.286], [8.174, 8.173, 2.495], [2.642, 3.575, 7.015], [0.876, 11.779, 5.268], [0.866, 8.64, 1.557], [9.772, 9.377, 0.829], [10.765, 3.362, 11.976], [4.161, 1.165, 1.568], [11.104, 7.371, 0.479], [8.872, 2.363, 3.239]]}}, "run_times": ["melt and quenches on learned NEPs in LAMMPS, and an anneal on PET-MAD-S 1.6, 6 runs (113 to 114 atoms): 3,546 to 5,545 s each on 4 vCPUs (AMD EPYC, Intel Xeon).", "r²SCAN+rVV10 relaxation in VASP, 6 runs (113 to 114 atoms): 397 to 948 s each on 16 vCPUs (AMD EPYC, Intel Xeon).", "r²SCAN response to a field in VASP, with no result, 2 runs: 58 to 70 s each on 16 vCPUs (Intel Xeon).", "r²SCAN+rVV10 elastic constants in VASP, 6 runs (113 to 114 atoms): 725 to 1,796 s each on 16 vCPUs (AMD EPYC, Intel Xeon).", "HSE06 levels in VASP, 4 runs (113 to 114 atoms): 88 to 147 s each on 16 vCPUs (AMD EPYC, Intel Xeon).", "r²SCAN optical spectrum in VASP, 4 runs (113 to 114 atoms): 326 to 613 s each on 16 vCPUs (AMD EPYC, Intel Xeon).", "r²SCAN response to a field in VASP, 2 runs (113 to 114 atoms): 1,040 to 1,189 s each on 16 vCPUs (AMD EPYC, Intel Xeon).", "r²SCAN+rVV10 force constants in VASP, 2 runs (113 to 114 atoms): 672 to 820 s each on 16 vCPUs (AMD EPYC)."]}